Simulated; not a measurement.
{"formula": "SrRh6Sn3Sb", "space_group": "P-6m2", "property": "pair of antisites", "of": {"defect": "Sb and Sn on each other's sites", "charge": 0}, "method": {"name": "r²SCAN supercell, relaxed in a fixed cell", "program": "dft", "known_error": "It wasn't checked against measurement; in our tests larger cells changed it by up to 0.52 eV, and may change it by more where the two atoms aren't neighbours or leave their sites."}, "notes": ["Two nearby atoms of unlike elements, from among Rh, Sb, Sn and Sr, were exchanged in a supercell of 66 atoms that repeats every 11.1 Å, and all atoms were relaxed in the fixed cell.", "An element's sites are numbered in the order in which the structure lists them.", "The values leave out spin–orbit coupling."], "values": {"energy_to_exchange_two_nearby_atoms_eV": 0.14}, "structure": {"cell": {"a": 7.587, "c": 4.074}, "sites": [["Sr", "1a", 0, 0, 0], ["Rh", "3j", 0.532, 0.468, 0], ["Rh", "3k", 0.2051, 0.7949, 0.5], ["Sn", "3k", 0.8037, 0.1963, 0.5], ["Sb", "1c", "1/3", "2/3", 0]], "relaxed_in": "r²SCAN", "starting_structure": "a calculated one, made by putting other elements into a structure from the Materials Project or the Crystallography Open Database and relaxing it with the learned potential PET-OMat"}, "ground_state": {"method": "r²SCAN", "program": "dft", "energy_above_hull_meV_per_atom": 0, "magnetic_order": "none"}, "notes_on_the_results": {"notes": ["The cheapest pair that stays exchanged is Sb–Sn (4.32 Å), whose exchange takes 0.14 eV.", "The mean distance to the atoms that were nearest to each site goes from 2.63 to 2.65 Å with Sn on Sb's site (9 Rh) and from 2.69 to 2.66 Å with Sb on Sn's site (6 Rh).", "A learned potential (PET-OMat) gave DFT its first guesses, and found no other low minimum by pushing the atoms around this pair, leaving aside any in which it goes back. Also relaxed: Rh2–Sr (5.79 Å), 4.91 eV higher. Rh2–Sr (3.38 Å) doesn't count, since on relaxing one of the two atoms goes back to its own site. Further pairs were relaxed only with that potential, which puts Rh1–Sn (2.71 Å), Rh2–Sn (2.64 Å), Rh1–Sb (2.61 Å) and 4 more higher, though it can misrank them."]}, "run_times": {"this_property": ["The learned potential PET-OMat, relaxations of a supercell with an antisite pair, 2 runs (66 atoms): 44 s (9 defect positions) and 78 s (1 defect position) on 16 vCPUs (AMD EPYC).", "r²SCAN relaxation in a fixed cell, 5 runs (66 atoms, 3×3×3 k-mesh): from 94 s (4 steps) to 7.8 min (19 steps) on 16 vCPUs (AMD EPYC), summing to 16 min.", "r²SCAN single point, 9 runs: from 63 s (11 atoms, 1,050 k-points) to 11 min (66 atoms, 3×3×3 k-mesh, spin-polarised) on 16 vCPUs, summing to 46 min.", "r²SCAN single point (11 atoms, 162 k-points): 19 s on 4 vCPUs (Intel Xeon).", "Together these used 17 vCPU-hours.", "Its runs, timed or not, include those on the perfect crystal."]}}